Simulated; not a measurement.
{"formula": "TiAs", "space_group": "P6_3/mmc", "property": "surface energy and work function", "of": {"face": "(1 0 -1 1)", "termination": "half a plane of Ti, with As at 1.17 Å beneath it as cut"}, "method": {"name": "r²SCAN on a slab", "program": "dft", "known_error": "In our r²SCAN tests, work functions were 0.2 eV too low on average and up to 0.7 (37 faces of 16 crystals), and five elements' mean surface energies within 21% of measurement; compounds' are untested."}, "notes": ["The surface stress is rough: in our test on one face of a metal, it went from 0.8 to 1.9 N/m with the mesh and the thickness.", "The cut leaves half of one plane on each side, and a face that ends in a whole plane can have very different values.", "The cut breaks 20.0 Ti–As (2.60 Å) and 4.0 Ti–Ti (3.02 Å) bonds per nm², for the two new faces together.", "The slab is bare and stoichiometric. A learned potential (PET-OMat) chose its cut and starting positions, from which r²SCAN relaxed it. A reconstruction may have been missed, and no other thickness was tried."], "values": {"surface_energy_J_per_m2": 1.52, "work_function_eV": 3.18, "tensile_surface_stress_averaged_over_directions_N_per_m": -0.2, "outer_atoms_move_out_from_slab_middle_A": {"Ti": -0.49}}, "structure": {"cell": {"a": 3.672, "c": 6.039}, "sites": [["Ti", "2a", 0, 0, 0], ["As", "2c", "1/3", "2/3", 0.25]], "relaxed_in": "r²SCAN", "starting_structure": "a calculated one from the Materials Project", "slab": {"atoms": 48, "thickness_A": 16.9, "surface_cell": {"a": 7.07, "b": 7.34, "gamma": 105.1}}}, "ground_state": {"method": "r²SCAN", "program": "dft", "energy_above_hull_meV_per_atom": 7, "magnetic_order": "none"}, "notes_on_the_results": {"notes": ["Another cut of this face gives 1.65 J/m², as the mean of its two sides.", "The remaining notes are on the crystal's structure and ground state.", "The crystal lies 7 meV per atom above another structure of this formula, one from the Materials Project in space group P6_3/mmc too but with its atoms arranged differently."]}, "run_times": {"this_property": ["The learned potential PET-OMat, first guess at the structure, which DFT may not use (4 atoms): 11 s on 4 vCPUs (AMD EPYC).", "The learned potential PET-OMat, screening and relaxations of candidate slabs, 3 runs (at most 112 atoms): from 24 s (1 face) to 87 s (13 faces) on 16 vCPUs (Intel Xeon), summing to 2.4 min.", "r²SCAN relaxation in a fixed cell, 2 runs (cell with vacuum): 20 s (20 atoms, 60 k-points, 4 steps) and 97 s (48 atoms, 30 k-points, 6 steps) on 16 vCPUs (Intel Xeon).", "r²SCAN single point, 3 runs: from 19 s (4 atoms, 2,835 k-points) to 2.5 min (20 atoms, 135 k-points, cell with vacuum) on 4 vCPUs, summing to 3.7 min.", "r²SCAN single point, 2 runs: 27 s (8 atoms, 1,485 k-points) and 1.9 min (48 atoms, 64 k-points, cell with vacuum) on 16 vCPUs (AMD EPYC).", "r²SCAN relaxation in a fixed cell, 2 runs (24 atoms, 60 k-points, cell with vacuum, 4 steps): 43 to 89 s each on 16 vCPUs (Intel Xeon).", "r²SCAN single point, 2 runs (24 atoms, cell with vacuum): 55 s (135 k-points) and 2.2 min (120 k-points) on 16 vCPUs (Intel Xeon).", "r²SCAN single point (4 atoms, 2,880 k-points): 50 s on 4 vCPUs (Intel Xeon).", "Together these used 3.5 vCPU-hours.", "These runs were for 4 cuts of its faces together."]}}